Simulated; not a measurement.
{"formula": "FePd2Se2", "space_group": "Ibam", "property": "pair of antisites", "of": {"defect": "Fe and Pd on each other's sites", "charge": 0}, "method": {"name": "r²SCAN supercell, relaxed in a fixed cell", "program": "dft", "known_error": "It wasn't checked against measurement; in our tests larger cells changed it by up to 0.52 eV, and may change it by more where the two atoms aren't neighbours or leave their sites."}, "notes": ["Two nearby atoms of unlike elements, from among Fe and Pd, were exchanged in an antiferromagnetic supercell of 60 atoms that repeats every 10.0 Å, and all atoms were relaxed in the fixed cell.", "The remaining notes are on the crystal's structure and ground state.", "r²SCAN can give a metal moments that are too large, or that the real one lacks, and can choose the wrong order."], "caution": "The crystal's structure or ground state is in some doubt; see the notes after the results.", "values": {"energy_to_exchange_two_nearby_atoms_eV": 0.5}, "structure": {"cell": {"a": 6.147, "b": 10.888, "c": 4.985}, "sites": [["Fe", "4a", 0, 0, 0.25], ["Pd", "8j", 0.1249, 0.3907, 0], ["Se", "8j", 0.2185, 0.1453, 0]], "relaxed_in": "r²SCAN", "starting_structure": "a calculated one from the Materials Project"}, "ground_state": {"method": "r²SCAN", "program": "dft", "energy_above_hull_meV_per_atom": 90, "magnetic_order": "antiferromagnetic"}, "notes_on_the_results": {"notes": ["The cheapest pair is Fe–Pd (2.85 Å), whose exchange takes 0.50 eV.", "The mean distance to the atoms that were nearest to each site goes from 2.45 to 2.53 Å with Pd on Fe's site (2 Fe and 4 Se) and from 2.67 to 2.63 Å with Fe on Pd's site (4 Se, which end at 2.54 to 2.70 Å).", "The exchanged atoms' moments: Fe +3.3 μB, against +2.8 on its own site. Each is counted in a sphere whose size follows the atom's shortest bond, so part of a change can come from that. It has a net moment of 0.51 μB.", "A learned potential (PET-OMat) gave DFT its first guesses, and found no other low minimum by pushing the atoms around this pair, leaving aside any in which it goes back. Also relaxed: Fe–Pd (2.91 Å), 0.07 eV higher.", "The remaining notes are on the crystal's structure and ground state.", "In its magnetic order, a distortion strains the crystal by up to 0.5% and shifts atoms by up to 0.06 Å, which is averaged out in the structure that is given."]}, "run_times": {"this_property": ["The learned potential PET-OMat, relaxations of a supercell with an antisite pair (60 atoms, 2 defect positions): 20 s on 16 vCPUs (Intel Xeon).", "r²SCAN relaxation in a fixed cell, 3 runs (60 atoms, 18 k-points, spin-polarised): from 3.8 min (4 steps) to 6.0 min (6 steps) on 16 vCPUs (Intel Xeon), summing to 15 min.", "r²SCAN single point, 10 runs (spin-polarised): from 8 s (20 atoms, 54 k-points) to 34 min (60 atoms, 150 k-points) on 16 vCPUs, summing to 84 min.", "Together these used 26 vCPU-hours.", "Its runs, timed or not, include those on the perfect crystal."]}}